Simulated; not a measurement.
{"formula": "Rh2Zn3Ga2", "space_group": "C2/m", "property": "Bader charges", "method": {"name": "r²SCAN, with Bader's analysis of the density", "program": "our DFT code", "known_error": "In our tests on over 100 crystals, our DFT code's and VASP's mean charges of an element differed by 0.01 e in the median, and by about 0.3 e at most, in perchlorates, where our DFT code's match a calculation with all the electrons."}, "notes": ["Sites are numbered by element in the order of the structure's list, and are given only where an element's atoms differ by 0.05 e or more.", "A Bader charge is not an oxidation state: in a salt it's usually smaller, and in an alloy it also counts how the atoms share the space.", "Our own script averages the atoms' charges, and gives any maximum of the density on a bond between two like atoms of a non-metal or metalloid to those atoms.", "Electrons between the atoms, as in an electride, count as an atom's unless the density has a maximum there."], "values": {"mean_charges_e": {"Rh": -0.76, "Zn": 0.27, "Ga": 0.36}, "charges_of_unlike_sites_e": {"Zn1": 0.31, "Zn2": 0.24}, "mean_basin_volumes_Å3": {"Rh": 17.5, "Zn": 12.0, "Ga": 12.7}}, "structure": {"cell": {"a": 8.826, "b": 3.528, "c": 6.204, "beta": 94.36}, "sites": [["Rh", "4i", 0.4174, 0, 0.2812], ["Zn", "2a", 0, 0, 0], ["Zn", "4i", 0.2915, 0, 0.8636], ["Ga", "4i", 0.1339, 0, 0.4251]], "relaxed_in": "r²SCAN", "starting_structure": "a calculated one from the Alexandria database"}, "ground_state": {"method": "r²SCAN", "program": "our DFT code", "energy_above_hull_meV_per_atom": 37, "magnetic_order": "none"}, "run_times": {"this_property": ["Our DFT code, r²SCAN single point with Bader charges (7 atoms, 960 k-points): 9 s on 16 vCPUs (AMD EPYC)."]}}